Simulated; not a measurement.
{"material": "amorphous Al₀.₈Mg₀.₂O₁.₄ on 4H-SiC", "family": "amorphous insulators on GaN and silicon carbide", "design": {"channel": "4H-SiC", "host": "Al", "guest": "Mg", "share": 0.2, "nitrogen": 0}, "what": "one cell of amorphous Al₀.₈Mg₀.₂O₁.₄", "formula": "Al40Mg10O70", "method": "Quenched from the melt with the learned potential PET-MAD, which also gave the vibrations, and relaxed with its cell in r²SCAN (our DFT code). The gap with vibrations is from one snapshot, so its difference from the gap at rest is noisy. A gap is at Γ. It passes over one filled level for every 20 anions, and up to as many empty ones that are spread over fewer than ten atoms. Our DFT code is version 0.2.0, and VASP is version 6.6.1, in our patched build r10. PET-MAD gives forces in two ways, as the gradient of its energy and by a quicker direct prediction, which needn't agree with it. This cell was quenched with the gradient, and the glasses in the method's own check against measurements with the direct forces. The optical permittivity is from r²SCAN in VASP.", "check_against_measurements": {"summary": "Barriers for holes were compared with 18 photoemission values from three groups, mostly of simple oxides on GaN. A change of insulator within one group's values was 0.63 eV off, against 1.03 eV for predicting no change, but among the metal oxides alone it was hardly better than predicting no change. Barriers for electrons failed the same check (1.6 eV off, no better than no change), and oxynitrides, the interface's own dipole and the other properties are unchecked.", "properties": {"barrier for holes": {"bar": "missed, with an error in a change of 0.63 eV, where 0.5 was allowed and predicting no change gives 1.03", "least_change_taken_as_resolved": "0.65 eV"}}, "failed": {"barrier for electrons": "an error in a change of 1.63 eV, against a bar of 0.50 and 1.60 for predicting no change"}}, "known_limit": "Against 12 measured cases on GaN and SiC, ten of this method's conduction edges were within about 0.8 eV, as often high as low. MgO's was about 3 eV too low, and that of an oxide of Al and Ti 1.5 eV too high. So a change in the barrier for electrons between insulators was no better than predicting none.", "caveats": ["By our own rule, a cell is partly crystallised if its cations' strongest Bragg peak is over half a perfect crystal's. Glassy ones have 0.15 to 0.4 of it, and some lie between.", "The hybrid's gaps of these glasses can miss those of real films by about 2 eV either way. Silica's is 9.9 eV against a measured 8.9 (Afanas'ev and Stesmans, 2000), and MgO's barriers on GaN are 2.3 eV for holes and 0.1 for electrons, against a measured 1.2 and 2.8 (Supardan and colleagues, 2019)."], "quench_ps": 13.8, "partly_crystallised": false, "density_g_cm3": 2.941, "optical_permittivity_zz": 2.671, "gap_ev": {"r2scan": 4.218, "hse06": 5.29, "dielectric_dependent_pbe0": 7.267, "dielectric_dependent_pbe0_with_vibrations": 6.928}, "cations": {"Al": {"anions_around": 4.45, "median_bond_angstrom": 1.807}, "Mg": {"anions_around": 5.2, "median_bond_angstrom": 2.05}}, "largest_force_left_ev_angstrom": 0.033, "structure_from_learned_potential": {"lattice_angstrom": [[11.14, 0.0, 0.0], [0.0, 11.14, 0.0], [0.0, 0.0, 11.14]], "sites_fractional": [["O", 0.395, 0.618, 0.5726], ["O", 0.176, 0.967, 0.9053], ["Mg", 0.4811, 0.4802, 0.5012], ["O", 0.6934, 0.1321, 0.5331], ["O", 0.3237, 0.7951, 0.9687], ["Al", 0.4188, 0.1671, 0.7668], ["Al", 0.658, 0.8973, 0.2153], ["O", 0.8933, 0.4061, 0.9038], ["O", 0.4994, 0.4654, 0.6994], ["Mg", 0.8093, 0.0341, 0.0765], ["O", 0.2797, 0.1972, 0.2949], ["O", 0.5147, 0.7507, 0.6931], ["Al", 0.7282, 0.5353, 0.557], ["O", 0.9466, 0.6598, 0.2676], ["Al", 0.5905, 0.1416, 0.2562], ["O", 0.5137, 0.8422, 0.1565], ["Al", 0.6683, 0.384, 0.3324], ["O", 0.4743, 0.2103, 0.6295], ["O", 0.3719, 0.0061, 0.7414], ["Al", 0.0022, 0.3192, 0.5082], ["Al", 0.5043, 0.7309, 0.5199], ["Mg", 0.3397, 0.8817, 0.1339], ["Al", 0.4148, 0.276, 0.0268], ["Al", 0.7632, 0.3191, 0.9183], ["Al", 0.0426, 0.0941, 0.5054], ["O", 0.8759, 0.6577, 0.9602], ["O", 0.6567, 0.0023, 0.3448], ["O", 0.1044, 0.7967, 0.3757], ["Al", 0.2406, 0.6758, 0.9049], ["O", 0.6094, 0.6156, 0.4991], ["Mg", 0.0178, 0.6113, 0.4398], ["O", 0.5013, 0.1868, 0.3884], ["O", 0.8249, 0.9595, 0.4911], ["Al", 0.8025, 0.0987, 0.3785], ["O", 0.1879, 0.5677, 0.0069], ["Al", 0.8612, 0.9441, 0.6503], ["Mg", 0.0121, 0.5435, 0.9503], ["O", 0.8129, 0.177, 0.9634], ["O", 0.1009, 0.0366, 0.3674], ["O", 0.6789, 0.7463, 0.2955], ["Al", 0.0696, 0.7451, 0.2288], ["Al", 0.2629, 0.0548, 0.3572], ["Al", 0.1767, 0.2927, 0.8543], ["Al", 0.2925, 0.5432, 0.1277], ["O", 0.0936, 0.7504, 0.8802], ["Al", 0.2171, 0.4589, 0.3892], ["O", 0.1106, 0.1132, 0.1306], ["O", 0.4687, 0.612, 0.8941], ["O", 0.9553, 0.5864, 0.7597], ["O", 0.883, 0.0489, 0.2436], ["Al", 0.0324, 0.0137, 0.2226], ["O", 0.8899, 0.8015, 0.7268], ["Al", 0.6613, 0.9716, 0.5158], ["Al", 0.1153, 0.8543, 0.5183], ["Al", 0.4403, 0.6106, 0.7362], ["O", 0.9133, 0.3624, 0.6292], ["O", 0.5121, 0.9016, 0.5206], ["O", 0.6321, 0.6446, 0.0775], ["O", 0.2998, 0.0656, 0.509], ["O", 0.6381, 0.0493, 0.1328], ["Al", 0.6279, 0.4369, 0.7793], ["Al", 0.5291, 0.5278, 0.019], ["O", 0.2987, 0.9136, 0.2973], ["Al", 0.279, 0.7541, 0.3487], ["O", 0.6617, 0.3804, 0.5055], ["O", 0.2836, 0.2437, 0.755], ["O", 0.2745, 0.8296, 0.5472], ["O", 0.6945, 0.7565, 0.8706], ["O", 0.0358, 0.9623, 0.5937], ["O", 0.7669, 0.8606, 0.1041], ["Al", 0.7961, 0.6349, 0.3237], ["O", 0.5143, 0.9121, 0.8941], ["O", 0.4321, 0.6168, 0.1394], ["O", 0.1075, 0.4231, 0.8142], ["Al", 0.3408, 0.9358, 0.8884], ["Al", 0.0244, 0.7235, 0.7398], ["O", 0.694, 0.9296, 0.674], ["O", 0.9171, 0.1875, 0.4602], ["Al", 0.9598, 0.4286, 0.7617], ["O", 0.2522, 0.2556, 0.0026], ["O", 0.4839, 0.1937, 0.9079], ["O", 0.0735, 0.1784, 0.8917], ["O", 0.4044, 0.4291, 0.0414], ["Mg", 0.5038, 0.7568, 0.9911], ["Al", 0.7537, 0.7299, 0.0231], ["Al", 0.8133, 0.6664, 0.8041], ["O", 0.2744, 0.6491, 0.7528], ["Al", 0.5782, 0.2336, 0.5189], ["Al", 0.9306, 0.1109, 0.8737], ["Al", 0.6061, 0.8489, 0.7762], ["Al", 0.4076, 0.2961, 0.3144], ["O", 0.7489, 0.4972, 0.2733], ["O", 0.0608, 0.8727, 0.1334], ["O", 0.9335, 0.9747, 0.9528], ["Mg", 0.8017, 0.2192, 0.6446], ["Al", 0.5341, 0.696, 0.2334], ["O", 0.2201, 0.6896, 0.2088], ["O", 0.1175, 0.2231, 0.5534], ["Al", 0.3755, 0.9547, 0.5864], ["O", 0.7086, 0.3021, 0.7672], ["O", 0.3454, 0.0295, 0.0254], ["O", 0.2156, 0.6113, 0.4384], ["O", 0.5134, 0.4173, 0.3228], ["O", 0.4366, 0.7187, 0.3649], ["Al", 0.0565, 0.8824, 0.9675], ["Mg", 0.1834, 0.2697, 0.174], ["O", 0.3308, 0.3721, 0.4571], ["O", 0.7298, 0.5515, 0.7187], ["O", 0.4771, 0.2266, 0.1655], ["Al", 0.2498, 0.6685, 0.5925], ["O", 0.0903, 0.7144, 0.5991], ["O", 0.7163, 0.2322, 0.303], ["Al", 0.1884, 0.1013, 0.9933], ["Mg", 0.2919, 0.2375, 0.5729], ["Mg", 0.525, 0.0513, 0.0056], ["O", 0.6377, 0.4262, 0.9429], ["O", 0.8469, 0.6003, 0.4774], ["O", 0.2402, 0.4316, 0.2328], ["O", 0.8856, 0.087, 0.7246], ["O", 0.0643, 0.4345, 0.4251]]}, "structure_after_r2scan": {"lattice_angstrom": [[11.276, -0.011, 0.019], [-0.011, 11.136, -0.146], [0.019, -0.146, 10.982]], "sites_fractional": [["O", 0.3966, 0.6178, 0.5706], ["O", 0.1765, 0.9633, 0.9034], ["Mg", 0.4829, 0.481, 0.4984], ["O", 0.6937, 0.1337, 0.5335], ["O", 0.3251, 0.792, 0.9652], ["Al", 0.4162, 0.167, 0.7658], ["Al", 0.6581, 0.898, 0.2153], ["O", 0.891, 0.4064, 0.9053], ["O", 0.5017, 0.4639, 0.6939], ["Mg", 0.8079, 0.0346, 0.0751], ["O", 0.2826, 0.1961, 0.2931], ["O", 0.5155, 0.7504, 0.6935], ["Al", 0.7268, 0.5377, 0.5553], ["O", 0.9467, 0.6617, 0.2673], ["Al", 0.5925, 0.1424, 0.2555], ["O", 0.5146, 0.8437, 0.1573], ["Al", 0.6692, 0.3844, 0.3307], ["O", 0.4735, 0.2081, 0.6285], ["O", 0.3711, 0.0061, 0.7417], ["Al", 0.0037, 0.3182, 0.5073], ["Al", 0.5049, 0.7312, 0.5199], ["Mg", 0.3406, 0.8781, 0.1335], ["Al", 0.4127, 0.2769, 0.0265], ["Al", 0.7618, 0.3196, 0.9181], ["Al", 0.0419, 0.093, 0.5071], ["O", 0.8722, 0.657, 0.9606], ["O", 0.6576, 0.0042, 0.3449], ["O", 0.1066, 0.7965, 0.3796], ["Al", 0.2348, 0.6754, 0.9048], ["O", 0.6101, 0.6169, 0.4967], ["Mg", 0.0165, 0.6102, 0.4392], ["O", 0.5044, 0.1885, 0.3883], ["O", 0.8231, 0.9589, 0.4906], ["Al", 0.8014, 0.0989, 0.379], ["O", 0.1863, 0.5672, 0.0062], ["Al", 0.8601, 0.9426, 0.6505], ["Mg", 0.0084, 0.5432, 0.9571], ["O", 0.8136, 0.1791, 0.9639], ["O", 0.1006, 0.04, 0.3649], ["O", 0.6789, 0.7484, 0.2967], ["Al", 0.0707, 0.7461, 0.2303], ["Al", 0.2605, 0.055, 0.3551], ["Al", 0.1754, 0.2925, 0.8547], ["Al", 0.2916, 0.5442, 0.1268], ["O", 0.0909, 0.7486, 0.8819], ["Al", 0.2176, 0.458, 0.3894], ["O", 0.1089, 0.1135, 0.1293], ["O", 0.4791, 0.6082, 0.8912], ["O", 0.9523, 0.5853, 0.7575], ["O", 0.8827, 0.0506, 0.2427], ["Al", 0.0301, 0.0162, 0.2209], ["O", 0.8886, 0.8008, 0.7263], ["Al", 0.662, 0.972, 0.5167], ["Al", 0.1193, 0.8524, 0.5254], ["Al", 0.4428, 0.6091, 0.7347], ["O", 0.9135, 0.3623, 0.6285], ["O", 0.5139, 0.9029, 0.5216], ["O", 0.6308, 0.6448, 0.0804], ["O", 0.2988, 0.0653, 0.5085], ["O", 0.6383, 0.0487, 0.1303], ["Al", 0.6263, 0.4378, 0.7797], ["Al", 0.5277, 0.5272, 0.0203], ["O", 0.298, 0.9121, 0.2982], ["Al", 0.2796, 0.7541, 0.3505], ["O", 0.6621, 0.3821, 0.5045], ["O", 0.2836, 0.2448, 0.7548], ["O", 0.2771, 0.8285, 0.5494], ["O", 0.6944, 0.7588, 0.872], ["O", 0.0349, 0.9619, 0.5938], ["O", 0.7681, 0.8616, 0.1056], ["Al", 0.7961, 0.6379, 0.3241], ["O", 0.5128, 0.9122, 0.8945], ["O", 0.4303, 0.6196, 0.138], ["O", 0.1044, 0.4212, 0.8163], ["Al", 0.3413, 0.9334, 0.8874], ["Al", 0.0202, 0.7218, 0.7406], ["O", 0.6948, 0.9298, 0.6758], ["O", 0.9173, 0.1854, 0.4621], ["Al", 0.9592, 0.4282, 0.7634], ["O", 0.2522, 0.2542, 0.0034], ["O", 0.4819, 0.1932, 0.9074], ["O", 0.0752, 0.1768, 0.8907], ["O", 0.4023, 0.4298, 0.0398], ["Mg", 0.5054, 0.7562, 0.9881], ["Al", 0.7515, 0.7289, 0.0254], ["Al", 0.8116, 0.6664, 0.8038], ["O", 0.2779, 0.6442, 0.754], ["Al", 0.5801, 0.2355, 0.522], ["Al", 0.9322, 0.1125, 0.8753], ["Al", 0.6067, 0.8494, 0.7768], ["Al", 0.4106, 0.2935, 0.314], ["O", 0.7508, 0.4973, 0.2745], ["O", 0.0604, 0.8723, 0.1345], ["O", 0.9358, 0.977, 0.9533], ["Mg", 0.8052, 0.2186, 0.6435], ["Al", 0.5348, 0.6983, 0.2327], ["O", 0.2194, 0.6899, 0.2082], ["O", 0.1175, 0.2238, 0.5533], ["Al", 0.3766, 0.9565, 0.5837], ["O", 0.7086, 0.3036, 0.7645], ["O", 0.343, 0.028, 0.0268], ["O", 0.2171, 0.6105, 0.4385], ["O", 0.5152, 0.4157, 0.3205], ["O", 0.4362, 0.7203, 0.365], ["Al", 0.0562, 0.884, 0.9681], ["Mg", 0.1822, 0.2694, 0.1762], ["O", 0.3315, 0.3726, 0.4554], ["O", 0.7272, 0.5522, 0.7192], ["O", 0.4784, 0.2247, 0.1626], ["Al", 0.2525, 0.6669, 0.5938], ["O", 0.0948, 0.7138, 0.6038], ["O", 0.7175, 0.2326, 0.3013], ["Al", 0.1894, 0.1, 0.9919], ["Mg", 0.2914, 0.2388, 0.5716], ["Mg", 0.5206, 0.0545, 0.008], ["O", 0.6362, 0.4239, 0.9457], ["O", 0.8465, 0.6042, 0.4791], ["O", 0.2377, 0.4328, 0.2305], ["O", 0.8854, 0.0872, 0.7249], ["O", 0.066, 0.433, 0.4251]]}, "run_times": ["r²SCAN and HSE06 on the channel's crystal in our DFT code (8 atoms): 8 s on 16 vCPUs (Intel Xeon).", "melt and quench of the insulator on the channel with PET-MAD, 10 runs (300 atoms): 950 to 1,777 s each on 16 vCPUs (AMD EPYC, Intel Xeon).", "r²SCAN relaxation of the stack in our DFT code, 10 runs (396 atoms): 153 to 339 s each on 16 vCPUs (Intel Xeon).", "melt, quench and vibrations of the glass with PET-MAD, on its energy's gradient, 6 runs (120 atoms): 5,809 to 6,019 s each on 4 vCPUs (AMD EPYC).", "r²SCAN relaxation of the glass in our DFT code, 6 runs (120 atoms): 62 to 354 s each on 16 vCPUs (AMD EPYC, Intel Xeon).", "levels of the glass in our DFT code, once with HSE06 and twice with dielectric-dependent PBE0, 6 runs (120 atoms): 157 to 385 s each on 16 vCPUs (AMD EPYC, Intel Xeon)."]}